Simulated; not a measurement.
{"formula": "BeI2", "space_group": "Ibam", "property": "lattice thermal conductivity", "of": {"temperature_K": 300}, "method": {"name": "the phonons' Boltzmann equation with three-phonon, four-phonon and isotope scattering, and wave-like tunnelling between branches, on forces from r²SCAN+rVV10", "program": "The DFT code, phono3py 4.13 and FourPhonon 1.3, with our own scripts for the force constants", "known_error": "In our test of r²SCAN+rVV10 near 300 K on 14 crystals of layers or chains, and none of molecules, it was typically a factor of 1.4 from the measured value, and mostly too high."}, "notes": ["The conductivity is a mean over directions, for the perfect lattice as it is at 0 K, whether or not that survives to this temperature.", "The force constants were fitted to the forces in 156 randomly displaced supercells, with Born charges found by perturbation theory with r²SCAN.", "Across weak bonds the value is the least sure: in three layered crystals, other random supercells moved it by 11 to 24%, and the ratio of the best direction to the worst by up to 37%.", "The strongest bonds set the cubic forces' share, which says little of a loosely held atom.", "The carriers' medians are weighted by the heat that each mode carries, and that of the free path needn't be the product of the other two. These medians follow whichever modes still carry the heat, so more scattering can raise them.", "The carriers' speed along a direction is only its part that way, and the figures that name no direction are of the mean.", "Branches are counted from the lowest at each wavevector.", "The phonons' mesh has 2,002 wavevectors, and a listed mode's share of the heat is that of all its equivalent wavevectors together. The modes nearest Γ also stand for the longer waves that the mesh misses, so their shares, and those of the lowest frequencies, depend on the mesh. The four-phonon rates are sampled at random, so the lifetime and share of a mode that is scattered mostly that way can be far off.", "Tunnelling between branches is in the conductivity, and is left out of the shares of the heat and of the medians.", "Wavevectors q are in the reciprocal axes of the conventional cell.", "The values leave out spin–orbit coupling.", "The remaining notes are on the crystal's structure and ground state.", "A real form can lie above another if it is made at high pressure or temperature. DFT can also misrank two forms, as r²SCAN puts rutile above anatase, and hcp Co above bcc.", "The gap of a halide in r²SCAN+rVV10 is typically 25 to 35% too narrow, by our tests.", "With spin–orbit coupling a gap in r²SCAN+rVV10 is usually too narrow, so it needn't be nearer the real one than the gap without."], "caution": "The crystal's structure or ground state is in some doubt; see the notes after the results.", "structure": {"cell": {"a": 5.985, "b": 11.329, "c": 6.01}, "sites": [["Be", "4a", 0, 0, 0.25], ["I", "8j", 0.224, 0.1186, 0]], "relaxed_in": "r²SCAN+rVV10", "starting_structure": "a measured one from the Crystallography Open Database"}, "values": {"conductivity_W_per_m_K": 1.5, "conductivity_by_axis_W_per_m_K": {"a": 0.52, "b": 0.52, "c": 3.4}, "isotopically_pure_conductivity_W_per_m_K": 1.5, "conductivity_in_100_nm_grains_W_per_m_K": 1.3, "conductivity_by_axis_within_one_100_nm_grain_W_per_m_K": {"a": 0.46, "b": 0.43, "c": 3.0}, "frequency_below_which_heat_is_carried_in_100_nm_grains_cm-1": {"50%": 61, "90%": 398}, "percent_of_heat_by_the_lowest_three_branches_in_100_nm_grains": 40, "lattice_thermal_diffusivity_mm2_per_s": 1.3, "isochoric_heat_capacity_MJ_per_m3_K": 1.1, "heat_carriers": {"median_free_path_nm": 9.0, "median_speed_km_per_s": 1.6, "median_lifetime_ps": 6.0, "percent_of_heat_capacity_that_carries_half_the_heat": 6.6}, "heat_carriers_along_the_best_direction": {"median_speed_km_per_s": 1.8, "median_lifetime_ps": 5.7, "percent_of_heat_capacity_that_carries_half_the_heat": 5.2}, "heat_carriers_along_the_worst_direction": {"median_speed_km_per_s": 0.94, "median_lifetime_ps": 11, "percent_of_heat_capacity_that_carries_half_the_heat": 0.87}, "frequency_below_which_heat_is_carried_cm-1": {"50%": 53, "90%": 394}, "percent_of_heat_by_frequency_cm-1": {"0 to 50": 48, "50 to 100": 37, "100 to 150": 4, "150 to 200": 0, "200 to 250": 0, "250 to 300": 0, "300 to 350": 0, "350 to 400": 3, "400 to 450": 4, "over 450": 4}, "percent_of_heat_by_branch": {"1": 12, "2": 11, "3": 23, "4": 7, "5": 3, "6": 4, "7 to 18": 42}, "modes_that_carry_the_most_heat": [{"branch": 3, "at": "q = (0, 0, 1/11)", "equivalent_wavevectors": 2, "frequency_cm-1": 14, "speed_km_per_s": 2.8, "lifetime_ps": 92, "percent_of_heat": 2.3}, {"branch": 3, "at": "q = (1/13, 0, 1/11)", "equivalent_wavevectors": 4, "frequency_cm-1": 15, "speed_km_per_s": 2.6, "lifetime_ps": 36, "percent_of_heat": 1.2}, {"branch": 3, "at": "q = (0, 1/7, 1/11)", "equivalent_wavevectors": 4, "frequency_cm-1": 16, "speed_km_per_s": 2.6, "lifetime_ps": 31, "percent_of_heat": 1.0}, {"branch": 3, "at": "q = (1/13, 1/7, 1/11)", "equivalent_wavevectors": 8, "frequency_cm-1": 17, "speed_km_per_s": 2.3, "lifetime_ps": 21, "percent_of_heat": 0.9}, {"branch": 3, "at": "q = (0, 1/7, 0)", "equivalent_wavevectors": 2, "frequency_cm-1": 8, "speed_km_per_s": 1.8, "lifetime_ps": 97, "percent_of_heat": 0.8}, {"branch": 3, "at": "q = (1/13, 1/7, 2/11)", "equivalent_wavevectors": 8, "frequency_cm-1": 29, "speed_km_per_s": 2.5, "lifetime_ps": 16, "percent_of_heat": 0.7}, {"branch": 3, "at": "q = (1/13, 0, 2/11)", "equivalent_wavevectors": 4, "frequency_cm-1": 29, "speed_km_per_s": 2.7, "lifetime_ps": 23, "percent_of_heat": 0.6}, {"branch": 2, "at": "q = (1/13, 1/7, 1/11)", "equivalent_wavevectors": 8, "frequency_cm-1": 12, "speed_km_per_s": 1.5, "lifetime_ps": 25, "percent_of_heat": 0.5}], "heat_capacity_weighted_anharmonic_linewidth_percent_of_frequency": 2.7, "cubic_forces_at_classical_thermal_displacements_percent_of_harmonic": 21, "four_phonon_percent_of_heat_carrying_phonons_scattering": 21, "tunnelling_percent_of_conductivity": 6}, "ground_state": {"method": "r²SCAN+rVV10", "program": "dft", "energy_above_hull_meV_per_atom": 13, "magnetic_order": "none"}, "notes_on_the_results": {"notes": ["The conductivity would be 35% higher without four-phonon scattering, and 1% lower in the relaxation-time approximation.", "Our own correction for the longest sound waves, which phono3py's mesh samples poorly, gives 4% of the conductivity.", "The grains' walls are taken to scatter every phonon. The conductivity in grains includes 0.09 W/(m K) of tunnelling, which was calculated again with the walls' scattering added to the modes' widths. The values by axis within one grain include tunnelling.", "Tunnelling isn't calculated again for the mean values without four-phonon scattering and with one isotope of each element, but is held at 0.09 W/(m K).", "By the fitted force constants, the lowest optical mode at Γ is 44 cm⁻¹, with 100% of its kinetic energy on I; and the lowest mode of the waves that double the cell, at q = (1/2, 1/2, 0), is 23 cm⁻¹, moving the atoms mostly along c, with 97% of its kinetic energy on I. Under 40 cm⁻¹ the fit can be off by tens of cm⁻¹, and can hide a weak instability. A mode can be low because its atoms are heavy, so these shares needn't show which atom is held most loosely.", "A separate calculation of its harmonic spectrum, by frozen waves, found no imaginary mode at its own wavevectors.", "The remaining notes are on the crystal's structure and ground state.", "The crystal lies 13 meV per atom above another structure of this formula, a measured one (COD 1526855) in space group I4_1/acd."]}, "run_times": {"this_property": ["Drawing of randomly displaced supercells: 1 s on 4 vCPUs (AMD EPYC).", "r²SCAN+rVV10 single point, 156 runs: from 5 s (18 atoms, 4 k-points) to 23 s (30 atoms, 4 k-points) on 4 vCPUs (AMD EPYC), summing to 38 min.", "r²SCAN+rVV10 single point, 4 runs: from 8 s (18 atoms, 18 k-points) to 11 s (30 atoms, 9 k-points) on 16 vCPUs (AMD EPYC), summing to 39 s.", "r²SCAN DFPT permittivity and Born charges with their ground state (6 atoms, 48 k-points, further k-points of its own for the field's response): 19 s on 4 vCPUs (AMD EPYC).", "phono3py and FourPhonon, phonon Boltzmann transport with three-phonon scattering and randomly sampled four-phonon processes, after a fit of force constants to given forces (6 atoms, 2,002 three-phonon q-points): 4.2 min on 16 vCPUs (Intel Xeon).", "Together these used 3.9 vCPU-hours."]}}